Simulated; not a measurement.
{"formula": "KV5S8", "space_group": "Cm", "property": "Bader charges", "method": {"name": "r²SCAN, with Bader's analysis of the density", "program": "our DFT code", "known_error": "In our tests on over 100 crystals, our DFT code's and VASP's mean charges of an element differed by 0.01 e in the median, and by about 0.3 e at most, in perchlorates, where our DFT code's match a calculation with all the electrons."}, "notes": ["Sites are numbered by element in the order of the structure's list, and are given only where an element's atoms differ by 0.05 e or more.", "A Bader charge is not an oxidation state: in a salt it's usually smaller, and in an alloy it also counts how the atoms share the space.", "Our own script averages the atoms' charges, and gives any maximum of the density on a bond between two like atoms of a non-metal or metalloid to those atoms.", "The remaining notes are on the crystal's structure and ground state.", "r²SCAN can choose the wrong magnetic order, or give one to a crystal that really has none."], "caution": "The crystal's structure or ground state is in some doubt; see the notes after the results.", "structure": {"cell": {"a": 17.658, "b": 3.504, "c": 8.584, "beta": 105.26}, "sites": [["K", "2a", 0, 0, 0], ["V", "2a", 0.1521, 0, 0.4851], ["V", "2a", 0.2143, 0, 0.8561], ["V", "2a", 0.5082, 0, 0.4981], ["V", "2a", 0.792, 0, 0.1544], ["V", "2a", 0.8456, 0, 0.5263], ["S", "2a", 0.0771, 0, 0.6681], ["S", "2a", 0.2616, 0, 0.3439], ["S", "2a", 0.3403, 0, 0.0163], ["S", "2a", 0.4187, 0, 0.6813], ["S", "2a", 0.5866, 0, 0.3161], ["S", "2a", 0.6655, 0, 0.993], ["S", "2a", 0.7388, 0, 0.6634], ["S", "2a", 0.9266, 0, 0.3447]], "relaxed_in": "r²SCAN", "starting_structure": "a calculated one from the Materials Project"}, "values": {"mean_charges_e": {"K": 0.84, "V": 1.51, "S": -1.05}, "charges_of_unlike_sites_e": {"S1": -1.04, "S2": -1.12, "S3": -0.99, "S4": -1.05, "S5": -1.03, "S6": -0.99, "S7": -1.12, "S8": -1.06}, "mean_basin_volumes_Å3": {"K": 20.0, "V": 9.5, "S": 23.6}}, "ground_state": {"method": "r²SCAN", "program": "our DFT code", "energy_above_hull_meV_per_atom": 0, "magnetic_order": "ferrimagnetic"}, "notes_on_the_results": {"notes": ["The remaining notes are on the crystal's structure and ground state.", "The crystal's relaxation began in space group C2/m with 14 atoms in the primitive cell, and didn't keep that symmetry.", "Against the structure on which the magnetic orders were first compared, the lowest one's relaxation shifts atoms by up to 0.13 Å.", "Calculated moments can open a gap as narrow as this crystal's in one that is really a metal, as r²SCAN's do in TaSe₂, though a real gap may also be wider."]}, "run_times": {"this_property": ["Our DFT code, r²SCAN single point with Bader charges (14 atoms, 192 k-points, spin-polarised): 52 s on 16 vCPUs (AMD EPYC)."]}}